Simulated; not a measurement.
{"formula": "CsCdMoF6", "space_group": "Imma", "property": "band gap", "method": {"name": "HSE06, without phonons or spin–orbit coupling", "program": "dft", "known_error": "In our one test on a magnet of a 4d or 5d metal HSE06's gap was about 2 eV wider than the measured one, and in 44 magnetic insulators of 3d metals it missed by 0.7 eV on average."}, "notes": ["Excitations within a partly filled d shell can absorb light far below this gap.", "An atomic sphere holds only a third to three quarters of a 4d or 5d ion's spin.", "Coordinates of k are in the reciprocal axes of the conventional cell.", "The remaining notes are on the crystal's structure and ground state.", "The gap in r²SCAN+U may be too narrow, but a U on Mo or W can also open a gap in a crystal that is really a metal.", "r²SCAN+U can choose the wrong magnetic order, or give one to a crystal that really has none."], "structure": {"cell": {"a": 7.802, "b": 7.828, "c": 11.139}, "sites": [["Cs", "4e", 0, 0.25, 0.6156], ["Cd", "4c", 0.25, 0.25, 0.25], ["Mo", "4a", 0, 0, 0], ["F", "4e", 0, 0.25, 0.3366], ["F", "4e", 0, 0.25, 0.9381], ["F", "16j", 0.1918, 0.0355, 0.1234]], "relaxed_in": "r²SCAN+U (U = 2.7 eV on Mo)", "starting_structure": "a calculated one from the Alexandria database"}, "values": {"band_gap_eV": 3.35, "gap_type": "direct", "valence_top_at": "Γ", "conduction_bottom_at": "Γ", "least_direct_gap_eV": 3.35, "sizes_of_the_largest_moments_within_atomic_spheres_μB": {"Mo": 1.73}}, "ground_state": {"method": "r²SCAN+U", "program": "dft", "energy_above_hull_meV_per_atom": 18, "band_gap_eV": 3.27, "magnetic_order": "antiferromagnetic"}, "notes_on_the_results": {"notes": ["The valence bands are as high at the zone-boundary point k = (0, 0.5, 0.5), to within 0.01 eV."]}, "run_times": {"this_property": ["HSE06 single point with band energies (18 atoms, 16 k-points, bands at 2 k-points, spin-polarised): 33 s on 16 vCPUs (Intel Xeon).", "PBEsol+U single point (18 atoms, 2×2×2 k-mesh, spin-polarised): 9 s on 4 vCPUs (Intel Xeon).", "HSE06 single point (18 atoms, 16 k-points, spin-polarised): 24 s on 16 vCPUs (Intel Xeon).", "Together these used 16 vCPU-minutes."]}}